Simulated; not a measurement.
{"formula": "C4H8Li2O8", "space_group": "P-1", "property": "point defect", "of": {"defect": "N on O's site", "site": ["O", "2i", 0.3381, 0.2349, 0.4668]}, "method": {"name": "r²SCAN+rVV10 supercell at one k-point, searched from several starting structures in PBEsol, corrected for its size, and set against HSE06's band edges", "program": "VASP 6.6.1, with our DFT code for the band edges and the permittivity, and pydefect 0.10.1 for the correction", "known_error": "Twenty-four acceptors' levels were 0.26 eV from measured ones on average, and mostly too deep; formation energies were 0.5 eV off for Schottky and Frenkel pairs, nearly all in halides, and a like calculation of neutral oxygen vacancies was 0.8 eV off."}, "notes": ["Only the nearest neighbours are listed, so longer bonds may be left out.", "The remaining notes are on the crystal's structure and ground state.", "The gap in r²SCAN+rVV10 is typically 20 to 30% too narrow, by our tests."], "caution": "Some of these results are doubtful; see the notes after them.", "structure": {"cell": {"a": 6.07, "b": 7.18, "c": 8.918, "alpha": 103.93, "beta": 91.16, "gamma": 100.55}, "sites": [["Li", "2i", 0.1472, 0.3957, 0.395], ["Li", "2i", 0.1608, 0.0025, 0.7727], ["H", "2i", 0.0984, 0.2337, 0.1085], ["H", "2i", 0.1371, 0.7062, 0.8523], ["H", "2i", 0.1344, 0.5829, 0.1282], ["H", "2i", 0.2226, 0.1633, 0.5191], ["H", "2i", 0.2565, 0.9187, 0.1267], ["H", "2i", 0.4497, 0.3071, 0.5526], ["H", "2i", 0.4684, 0.4872, 0.1985], ["H", "2i", 0.4582, 0.0728, 0.3495], ["C", "2i", 0.1028, 0.7469, 0.3566], ["C", "2i", 0.2496, 0.6754, 0.2253], ["C", "2i", 0.3807, 0.8447, 0.1669], ["C", "2i", 0.4948, 0.2369, 0.9741], ["O", "2i", 0.0096, 0.1282, 0.6586], ["O", "2i", 0.0128, 0.7554, 0.812], ["O", "2i", 0.1002, 0.6702, 0.4693], ["O", "2i", 0.2851, 0.1837, 0.9679], ["O", "2i", 0.3381, 0.2349, 0.4668], ["O", "2i", 0.3872, 0.5641, 0.2811], ["O", "2i", 0.3858, 0.6446, 0.9132], ["O", "2i", 0.4654, 0.0236, 0.7185]], "relaxed_in": "r²SCAN+rVV10", "starting_structure": "a measured one from the Crystallography Open Database"}, "values": {"stable_charges": null, "transition_levels": null, "formation_energy_with_fermi_level_at_valence_band_top_eV": null, "formation_energy_with_fermi_level_in_mid_gap_eV": null}, "ground_state": {"method": "r²SCAN+rVV10", "program": "our DFT code", "energy_above_hull_meV_per_atom": 91, "magnetic_order": "none"}, "notes_on_the_results": {"notes": ["Charges from +3 to −1 were calculated, in a supercell of 88 atoms whose images lie 8.5 Å apart. There, at one mean-value k-point, away from Γ, VASP relaxed 17 defect structures with PBEsol, and then, with r²SCAN+rVV10, the best at each charge that the defect held. A relaxation stops, often at its first step in the second functional, once it is predicted to gain under 4 meV more in the first or 8 meV in the second, and that gain is counted. One that runs out of steps may have up to 50 meV left. The size correction (after Kumagai and Oba) uses a static permittivity of 3.9 to 4.7 by axis. Of three sites it is on the one that is lowest at a charge of −1, by 0.89 and 1.00 eV in PBEsol. Its other charges were started only there, and on another site its levels may differ. Of the eight sites that O has, only three were calculated.", "The band edges are HSE06's, by our DFT code, 6.4 eV apart. Aligned by the mean electrostatic potential, HSE06's valence-band top lies 0.78 eV below r²SCAN+rVV10's, and its conduction-band bottom 0.55 eV above r²SCAN+rVV10's, whose gap is 5.12 eV with the supercell's settings. Unless it is said below, a deep level stays put while those edges move, so its depth changes by that edge's shift.", "The defect's levels aren't settled, since at a charge of +3 and +1 the whole cell rearranged. Started from the same rearrangement, the perfect supercell gains nothing that matters in PBEsol, so the rearrangement is the defect's own, and reaches too far for this cell.", "The study goes on without counting those runs of the defect, so none of the numbers below is settled. As the Fermi level rises through the gap, the defect's charge goes from +3 to +1, then 0, then −1. (+3/+1) isn't settled: at a charge of +2, its electron might trap itself in so polar a crystal, and no distortion that would trap it was calculated. Whatever that state's energy, the charges +3 and +1 cross 0.74 eV above the valence-band top and 5.71 eV below the conduction-band bottom. The charge of +1 may not be stable at all, since the state at a charge of +2 may lie lower. (+1/0) isn't settled: it comes out 0.92 eV above the valence-band top and 5.52 eV below the conduction-band bottom, but would move towards the trapped hole's level by as much as that one is too deep. The crossing (+1/−1) doesn't depend on that, and lies 2.13 eV above the valence-band top. (0/−1) lies 3.33 eV above the valence-band top and 3.12 eV below the conduction-band bottom: its hole traps itself on a single N (one with 3 H and 1 Li neighbours). That comes from the closed shell's own orbital, counted from the band edge, which avoids the self-interaction that spreads such a carrier. This level moves with that edge, so HSE06's shift is no part of its depth. A missing state could only deepen the acceptor level.", "At a charge of −1, it has 3 H at 1.03 Å, where O had 2 H at 0.99 Å. At a charge of +1, it has 2 H at 1.04 Å, where O had 2 H at 0.99 Å, and lies 1.0 Å off the site, and one O atom has moved 1.1 Å off its site. At a charge of +3, it has 2 H at 1.03 Å, where O had 2 H at 0.99 Å, and lies 1.0 Å off the site, and one O atom has moved 1.0 Å off its site. At a charge of 0 the defect has the trapped hole. 76% of its orbital is on one N, with 8% on one O nearby. The N's 3 bonds to H, of 1.03 Å, lengthen by between 0.01 and 0.49 Å, and its bond to Li, of 1.96 Å, lengthens by 0.12 Å. A bond forms between one H and one O, which close from 1.69 to 1.02 Å.", "Formation energy, not settled: 2.35 eV with the Fermi level in mid-gap (−0.06 eV at the valence-band top and −0.77 eV at the conduction-band bottom), with chemical potentials, counted from the elements at 0 K, of −1.03 eV for N and −2.17 eV for O, in equilibrium with elemental C, N₂ gas at 1000 K and 1 bar, solid H₂O from the Materials Project, solid Li₂CO₃ from the Materials Project and solid LiHCO₃ (structure by analogy). By these energies the crystal can't form from H₂ and O₂ at 1000 K and 1 bar (−0.71 eV for H and −1.10 eV for O), so, of the growths that its competing phases allow, the one that needs the least of those gases is taken, whether or not it is the best. Where the energy is below zero, the defect would form until it had moved the Fermi level. These energies put the crystal 91 meV per atom above its competing phases of other formulas, so it is taken as level with them, which narrows the chemical potentials' range or fixes them.", "At a charge of 0 the defect can capture an electron from the conduction-band bottom, which frees 3.12 eV. Its luminescence isn't settled, since its levels aren't, so these numbers are only for information. The atoms then move, by 2.4 amu^½ Å in mass-weighted distance, and give 1.97 eV to phonons, so the emission peaks at 1.15 eV. Of that relaxation, 0.42 eV is the correction for the cell's size, mostly for the ions' polarisation beyond it. The motion and its forces are only those within the cell. By the forces that set off that motion, the phonons' mean energy is 128 meV, and so the Huang–Rhys factor is 15. That makes the band 1.18 eV wide at half its height in the cold, and 1.19 eV at 300 K. The two states' parabolas cross 0.17 eV up, which is the classical barrier to capture without light. Any error in HSE06's gap passes into these energies.", "At a charge of +3, +1 and −1 at least one starting structure didn't settle, or rearranged the whole cell, and is left out.", "These further numbers aren't settled. States at a charge of +3 and +1 aren't counted, since the whole cell rearranged. A state at a charge of +2 isn't counted, since this method can't put a further, loosely held hole on the same footing as the trapped first one. If they are counted, then by r²SCAN+rVV10's own states, at +3, +2, +1, 0 and −1, without the trapped one, (+3/+1) lies 0.60 eV above the valence-band top, the metastable (+3/+2) lies 2.34 eV above the valence-band top and (+1/−1) lies 2.60 eV above the valence-band top."]}, "run_times": {"this_property": ["Our DFT code, r²SCAN single point, 2 runs (44 atoms): 9 s (36 k-points) and 15 s (120 k-points) on 16 vCPUs (AMD EPYC).", "Our DFT code, r²SCAN single point with band energies, 3 runs (44 atoms, 36 k-points): from 9 s (bands at 15 k-points) to 19 s (bands at 103 k-points) on 16 vCPUs (AMD EPYC), summing to 41 s.", "Our DFT code, HSE06 single point with band energies (44 atoms, 18 k-points, bands at 4 k-points): 2.2 min on 16 vCPUs (Intel Xeon).", "Our DFT code, r²SCAN single point with band energies (44 atoms, 60 k-points, bands at 4 k-points): 13 s on 16 vCPUs (Intel Xeon).", "Our DFT code, r²SCAN DFPT Γ-point phonons, permittivity and Born charges with their ground state (44 atoms, 36 k-points, further k-points of its own for the field's response): 2.7 min on 16 vCPUs (Intel Xeon).", "pydefect, finite-size charge corrections, 44 runs: 2 to 5 s each on 4 vCPUs, summing to 1.9 min.", "Its runs, timed or not, include those on the perfect crystal, and any on an element, but not those behind its hull of competing phases."]}}